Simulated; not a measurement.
{"formula": "U3Si", "space_group": "I4/mcm", "property": "relaxed structure and ground state", "method": {"name": "r²SCAN+D3", "program": "dft", "in_general": "The crystal is relaxed with density functional theory in a plane-wave PAW code, using r²SCAN+D3, with spin. That is r²SCAN, a meta-GGA functional, with the D3(BJ) correction for dispersion forces. DFT starts from a learned potential's guess (PET-MAD or PET-OMat) where that lies near the starting structure, and from the starting structure too where the guess goes far. A few collinear magnetic orders are tried wherever a moment survives, and the relaxation keeps the starting symmetry unless such an order lowers it. All this is at 0 K, for perfectly ordered crystals, without zero-point energy, spin–orbit coupling or a Hubbard U. D3 adds an attraction between pairs of atoms, whose strength goes by their elements and their numbers of neighbours. It is used with Becke–Johnson damping and without its three-body term. D4 has one, but its pair terms differ too, since they depend on charges and have other fitted numbers. In the binding between layers, chains or molecules, that difference outweighed the triples in about half of 38 crystals that we compared. For some elements the pairs' strength can change abruptly with the number of neighbours, which put steps of up to 75 meV per atom in the energies of their measured crystals as we scaled the cells. Such steps turned up with Cr, Mn, Fe, Co, Ni, Ge, Mo, Tc, Ru, Pd, In, Sn, W, Re, Tl and Pb, though seldom with some of them.", "caveats": ["The moments on uranium are the spins alone, without the orbital moment, which opposes the spin and is usually as large or larger. The real moments on uranium, and their order, may be quite different, and in many such metals they vanish.", "Spin–orbit coupling, which is left out, splits the 5f bands of uranium, and DFT can miss strong correlation in them, so the real states at the Fermi level may be quite different.", "In our tests, r²SCAN's volumes for metals with moments on uranium ran from 4% too small to 7% too large."]}, "notes": ["A partly filled 5f shell has several states in r²SCAN, and a calculation can end in one that is up to 0.1 eV per atom above the lowest, with another gap and another ranking of the magnetic orders. In our tests, r²SCAN's volumes for metals with moments on uranium ran from 4% too small to 7% too large.", "The moments on uranium are the spins alone, without the orbital moment, which opposes the spin and is usually as large or larger. The real moments on uranium, and their order, may be quite different, and in many such metals they vanish.", "Uranium has no stable isotope, so this crystal is radioactive."], "values": {"volume_Å3_per_atom": 18.68, "density_g_per_cm3": 16.5, "formation_energy_eV_per_atom": -0.254, "band_gap_eV": 0.0, "magnetic_order": "ferromagnetic", "net_spin_moment_μB_per_formula_unit": 1.48, "largest_atomic_spin_moment_μB": 0.5}, "structure": {"cell": {"a": 5.928, "c": 8.503}, "sites": [["U", "4b", 0, 0.5, 0.25], ["U", "8h", 0.2196, 0.7196, 0], ["Si", "4a", 0, 0, 0.25]], "relaxed_in": "r²SCAN+D3", "starting_structure": "a measured one from the Crystallography Open Database", "before_relaxation": {"space_group": "I4/mcm", "cell": {"a": 6.033, "c": 8.69}, "sites": [["U", "4b", 0, 0.5, 0.25], ["U", "8h", 0.226, 0.726, 0], ["Si", "4a", 0, 0, 0.25]]}}, "measured": ["Measured at an unlisted temperature: a = 6.033 Å and c = 8.690 Å (Kimmel and Nadiv, Acta Crystallographica B 31, 1351, 1975; COD 2106537). The relaxed volume is 5.5% smaller. In the measured cell, the relaxed fractional coordinates put every atom within 0.06 Å of its measured place."], "notes_on_the_results": {"notes": ["Relaxed U₃Si: space group I4/mcm, 8 atoms in the primitive cell, 18.68 Å³ per atom, 16.50 g/cm³", "Neighbours: U1 has 8 U (4 at 2.81 and 4 at 3.17 Å) and 4 Si at 2.96 Å [cuboctahedron]. U2 has 9 U (8 at 2.81 to 3.17 and 1 at 3.68 Å) and 4 Si at 3.00 Å. Si has 12 U (4 at 2.96 and 8 at 3.00 Å) [cuboctahedron].", "Formation energy: −0.254 eV per atom, from α-U (space group Cmcm) and Si (space group Fd-3m).", "Magnetism: undecided, since the lowest states are too close to rank with confidence. One has opposed spins and no net moment, and the results here are for another, which is ferromagnetic, with a net moment of 1.48 μB per formula unit (μ₀M = 0.231 T). The moments within atomic spheres, whose radii are about 0.4 of each atom's shortest bond and so grow with it, are U1 0.27, U2 0.50 μB. DFT often gives a metal weak moments that the real one lacks, so these may not be real.", "This is the lowest state found from 16 collinear starts. On the structure relaxed from parallel spins, rougher runs with fewer k-points give the states these energies in meV per U, by the share of pairs that are opposed: parallel, 0; half of U2–U2 at 2.99 Å, all at 3.68 Å and all at 4.28 Å (0.5 μB on only 2/3 of the U), +4.1; none of U2–U2 at 2.99 Å, none at 3.68 Å and all at 4.28 Å (0.5 μB on only 2/3 of the U), +4.4. With each relaxed and with the full k-points, the best other state lies 3.7 meV per U higher. The list leaves out further states, from +4.6 up.", "Band gap (r²SCAN+D3): none, so it is a metal. The density of states at the Fermi level, averaged over about 0.1 eV, is 1.57 per eV per atom. Its spin polarisation is 28%, in favour of the majority spin. Spin–orbit coupling, which is left out, splits the 5f bands of uranium, and DFT can miss strong correlation in them, so the real states at the Fermi level may be quite different."]}, "run_times": {"this_calculation": ["r²SCAN+D3 single point, 17 runs: from 10 s (8 atoms, 200 k-points, light settings) to 4.4 min (8 atoms, 200 k-points, spin-polarised, light settings) on 4 vCPUs, summing to 25 min.", "r²SCAN+D3 single point, 3 runs (spin-polarised): from 28 s (16 atoms, 100 k-points, light settings) to 68 s (8 atoms, 600 k-points) on 16 vCPUs (AMD EPYC), summing to 2.1 min.", "r²SCAN+D3 relaxation, 2 runs (8 atoms, spin-polarised): 62 s (7×7×7 k-mesh, 6 steps) and 3.2 min (600 k-points, 5 steps) on 16 vCPUs (AMD EPYC).", "r²SCAN+D3 single point with band energies (8 atoms, 600 k-points, bands at 145 k-points, spin-polarised): 32 s on 16 vCPUs (AMD EPYC).", "s-dftd3, D3 dispersion energies at several volumes (8 atoms): 1 s on 4 vCPUs (AMD EPYC).", "Together these used 3.5 vCPU-hours."]}}